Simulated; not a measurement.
{"material": "amorphous SiO₂/largely crystalline HfO₂ with an oxide layer of 50% Ac and 50% P", "family": "dipole layers between amorphous silica and largely crystalline hafnia", "design": {"dopant": "P", "codopant": "Ac", "share": 50}, "added_cations_1e14_per_cm2": {"Ac": 3.63, "P": 3.63}, "method": "Learned potentials made this structure. NEP89 quenched the two films, and PET-MAD relaxed them, and then, with every mass set to 25 u, melted the middle of the stack at 5000 K, held it at 3200 K for 4.5 ps, cooled it to 1400 K in 9 ps and then to 100 K, and relaxed it. r²SCAN at 500 eV (PAW, Γ point, dipole correction) then relaxed it for up to 12 steps, towards 0.12 eV/Å. Atoms tagged 0 stayed where the potentials put them, and those tagged 2 moved as one body. The undoped stacks' and crystalline oxides' values were calculated beforehand in the DFT code, with the same PAW files. A threshold shift is the vacuum step of a blank, which is the same stack with a layer of HfO₂, less this stack's. In trials with P alone, no chain of bonds joined the silica to the hafnia in 3 of 16 cells. The shift of such a cell is that of two separate faces with the oxide between them, and not of a bonded gate stack.", "check_against_measurements": "This method missed its check: for six elements, differences between mean shifts were 0.32 V off, where 0.25 was allowed and predicting no change gives 0.44. That supports a large change's direction, and not its size. The other quantities are unchecked. No measured shift was compared for Ac. No measured shift was compared for P.", "limits": "There is no silicon channel, gate metal or fixed charge, and the layer was put at the interface by hand. The potentials have no explicit long-range electrostatics. PET-MAD's energies favour large dipoles more than r²SCAN's do, so it probably exaggerates differences between layers. The slab's free faces can set its gap. The melt's height is fixed by an assumed volume for each oxide, which the added thickness mostly repeats.", "note": "This is one small glass. Its step scatters from glass to glass by 0.6 to 1.2 V, depending on the layer, so only the mean of many is a prediction. A state's shares are as the DFT code divides it among the atoms, and another division would give other shares.", "zero_of_the_shifts": "The blank only adds HfO₂ to HfO₂, which should shift nothing, yet its vacuum step lies 0.26 ± 0.05 V from that of the stack with no layer, for an unknown cause. So the zero of these shifts is unsure by about that much, and those from the blank were mostly more negative than the measured ones.", "threshold_shift_of_all_cells_V": {"mean": -0.328, "standard_error": 0.091, "cells": 127, "mean_from_the_stack_with_no_layer": -0.067}, "r2SCAN": {"vacuum_step_hafnia_less_silica_eV": -1.928, "slab_gap_eV": 3.907, "highest_filled_state_shares": {"O": 0.95, "Si": 0.03, "Hf": 0.0, "Ac": 0.01, "P": 0.01}, "lowest_empty_state_shares": {"O": 0.39, "Si": 0.0, "Hf": 0.61, "Ac": 0.0, "P": 0.0}, "threshold_shift_V": 1.131, "largest_force_left_eV_per_angstrom": 0.117, "dopants": {"Ac": {"effective_coordination_number": 5.87, "oxygen_bond_angstrom": 2.532, "share_of_its_oxygens_on_Si": 0.25, "share_of_its_oxygens_on_Hf": 0.3}, "P": {"effective_coordination_number": 3.9, "oxygen_bond_angstrom": 1.536, "share_of_its_oxygens_on_Si": 0.07, "share_of_its_oxygens_on_Hf": 0.27}}, "Si_O_Si_bridges": 46, "oxygens_on_one_Si": 4, "O_O_bonds": 0}, "structure_from_the_learned_potentials": {"cell_angstrom": [10.5, 10.5, 30.0], "elements": "O Si O O Si O O O Si O O O Si Si O O Si O O Si Si Si O O O O O O O Si Si O O Si O Si Si O Si O O O O O O O Si O O Si O Si O Si O Si O O O Si O O O Si O O Si Si O O O O O O Hf O O Hf O Hf O Hf O O Hf O O O O O O Hf O O Hf Hf O O Hf O Hf O O O O O O Hf Hf Hf O Hf O Hf Hf O Hf O O O O Hf O O O Hf Hf O O Hf O O O Hf O O Hf O O O Hf O O O O O O Ac P O P P O O Ac O O O O O Ac O O Ac O P O O", "tags": "111010011110011110000000011011011100110100001000111110100110100100001011222122221211212122112121111122112111112221121122112212211222121112221221111111111111111111111111", "positions_angstrom": [[10.042, 7.823, 12.617], [9.853, 9.351, 11.985], [5.987, 6.212, 9.084], [5.727, 4.44, 7.293], [2.566, 7.97, 10.888], [9.86, 3.636, 5.893], [4.069, 10.345, 7.631], [7.371, 8.349, 10.551], [3.262, 2.471, 12.445], [7.181, 4.108, 9.811], [6.325, 8.543, 13.161], [3.89, 1.062, 5.289], [5.192, 7.603, 6.077], [5.881, 1.546, 10.981], [0.989, 4.57, 9.791], [3.311, 5.608, 8.922], [1.713, 5.838, 9.102], [2.062, 2.992, 5.642], [9.553, 6.292, 6.051], [6.739, 4.906, 8.45], [4.602, 10.347, 6.086], [10.162, 10.208, 6.519], [0.714, 2.523, 7.829], [4.682, 3.587, 5.205], [3.867, 2.398, 7.547], [10.225, 1.254, 17.283], [2.664, 0.954, 12.142], [0.279, 1.008, 5.721], [8.927, 2.264, 9.176], [8.515, 8.688, 9.387], [3.622, 2.554, 5.928], [1.486, 7.047, 10.152], [4.714, 2.471, 11.679], [6.901, 9.238, 11.86], [6.201, 0.14, 6.254], [4.479, 6.776, 8.92], [0.822, 6.891, 12.99], [0.622, 1.278, 10.241], [4.22, 1.172, 8.573], [3.061, 1.185, 9.658], [7.399, 4.626, 5.317], [4.439, 8.884, 5.379], [8.222, 4.952, 7.764], [5.248, 6.187, 5.282], [5.602, 1.46, 9.367], [1.017, 6.368, 7.758], [5.783, 4.693, 5.7], [9.318, 7.638, 8.386], [0.63, 5.439, 12.358], [0.678, 4.183, 11.34], [2.161, 9.475, 10.567], [2.006, 0.558, 10.687], [0.505, 10.214, 12.622], [8.778, 4.847, 6.217], [5.932, 0.002, 11.484], [7.301, 9.563, 6.756], [8.658, 9.953, 5.978], [2.023, 3.378, 11.853], [2.234, 7.639, 12.487], [10.303, 7.266, 7.142], [7.358, 2.143, 11.329], [10.142, 0.188, 8.073], [4.367, 7.405, 7.447], [8.313, 3.099, 10.424], [7.586, 9.566, 8.359], [0.325, 8.695, 6.488], [10.347, 1.604, 8.84], [0.586, 2.57, 6.213], [9.623, 3.611, 11.294], [6.732, 8.081, 6.354], [9.698, 9.293, 10.354], [4.046, 7.696, 10.229], [8.7, 9.445, 22.781], [5.201, 6.722, 22.98], [1.702, 8.196, 24.366], [6.662, 8.248, 20.261], [3.443, 1.801, 24.79], [10.447, 0.36, 23.26], [5.194, 4.193, 22.783], [10.448, 5.609, 23.267], [8.831, 2.569, 19.036], [5.203, 8.196, 24.37], [3.409, 2.798, 20.859], [10.422, 2.667, 20.968], [6.949, 0.358, 23.267], [3.679, 8.176, 20.613], [6.946, 1.798, 24.795], [8.584, 0.037, 19.115], [10.451, 9.492, 24.733], [1.699, 6.722, 22.978], [6.78, 2.901, 20.476], [6.993, 1.389, 19.094], [1.697, 1.472, 22.974], [9.053, 7.614, 19.712], [8.695, 2.945, 24.371], [1.863, 9.356, 20.674], [3.421, 0.143, 21.147], [5.764, 8.996, 16.366], [8.721, 3.873, 20.652], [5.206, 5.74, 19.316], [1.695, 2.944, 24.367], [6.954, 9.492, 24.743], [8.732, 5.127, 18.964], [10.424, 10.279, 21.012], [3.45, 7.052, 24.79], [5.159, 0.377, 19.179], [1.525, 2.601, 19.033], [5.025, 4.009, 20.529], [10.48, 1.282, 19.364], [3.32, 6.615, 19.411], [10.447, 1.797, 24.791], [3.448, 5.609, 23.265], [8.7, 6.723, 22.979], [3.341, 1.515, 18.976], [1.684, 3.862, 20.661], [8.698, 1.475, 22.978], [0.027, 6.304, 19.104], [1.392, 7.696, 19.652], [3.453, 9.494, 24.741], [10.452, 7.05, 24.794], [1.826, 5.234, 19.072], [8.52, 9.314, 20.654], [5.206, 9.443, 22.785], [5.199, 1.471, 22.981], [7.111, 5.363, 21.112], [8.702, 8.196, 24.368], [6.948, 5.608, 23.268], [10.435, 5.287, 20.991], [8.7, 1.088, 15.344], [3.448, 0.358, 23.264], [6.938, 4.24, 24.744], [1.705, 9.443, 22.78], [3.382, 5.38, 21.113], [5.195, 2.946, 24.369], [6.953, 0.126, 21.163], [1.714, 0.073, 19.136], [5.164, 9.573, 20.706], [8.689, 4.195, 22.786], [6.952, 7.048, 24.795], [1.695, 4.193, 22.784], [7.151, 6.488, 19.437], [10.44, 4.24, 24.74], [3.444, 4.243, 24.741], [4.536, 3.202, 18.685], [7.032, 6.655, 17.413], [0.852, 6.772, 14.632], [8.358, 9.835, 12.495], [7.774, 9.065, 14.934], [4.531, 8.116, 16.404], [7.498, 6.63, 15.009], [0.779, 5.693, 15.819], [6.551, 6.12, 16.056], [4.02, 7.777, 17.815], [3.275, 1.43, 17.022], [8.549, 3.336, 16.674], [0.26, 6.477, 17.067], [10.249, 4.646, 15.473], [0.685, 1.577, 15.052], [10.391, 9.768, 15.63], [3.465, 2.505, 14.027], [2.176, 10.376, 14.39], [2.173, 5.145, 16.044], [6.398, 4.602, 16.066], [3.958, 3.454, 16.229], [3.418, 8.564, 15.508], [10.135, 0.772, 15.816], [5.051, 6.646, 15.843], [6.767, 1.98, 17.302]]}, "structure_after_r2SCAN": {"cell_angstrom": [10.5, 10.5, 30.0], "elements": "O Si O O Si O O O Si O O O Si Si O O Si O O Si Si Si O O O O O O O Si Si O O Si O Si Si O Si O O O O O O O Si O O Si O Si O Si O Si O O O Si O O O Si O O Si Si O O O O O O Hf O O Hf O Hf O Hf O O Hf O O O O O O Hf O O Hf Hf O O Hf O Hf O O O O O O Hf Hf Hf O Hf O Hf Hf O Hf O O O O Hf O O O Hf Hf O O Hf O O O Hf O O Hf O O O Hf O O O O O O Ac P O P P O O Ac O O O O O Ac O O Ac O P O O", "tags": "111010011110011110000000011011011100110100001000111110100110100100001011222122221211212122112121111122112111112221121122112212211222121112221221111111111111111111111111", "positions_angstrom": [[10.042, 7.782, 12.466], [9.799, 9.329, 11.942], [5.99, 6.215, 9.072], [5.727, 4.44, 7.293], [2.552, 7.949, 10.875], [9.86, 3.636, 5.893], [4.069, 10.345, 7.631], [7.341, 8.271, 10.5], [3.243, 2.392, 12.362], [7.178, 4.108, 9.806], [6.1, 8.554, 13.018], [3.89, 1.062, 5.289], [5.192, 7.603, 6.077], [5.895, 1.547, 10.93], [0.993, 4.536, 9.747], [3.322, 5.595, 8.902], [1.722, 5.812, 9.085], [2.062, 2.992, 5.642], [9.553, 6.292, 6.051], [6.739, 4.906, 8.45], [4.602, 10.347, 6.086], [10.162, 10.208, 6.519], [0.714, 2.523, 7.829], [4.682, 3.587, 5.205], [3.867, 2.398, 7.547], [9.703, 1.164, 17.028], [2.682, 0.867, 12.096], [0.279, 1.008, 5.721], [8.919, 2.261, 9.158], [8.49, 8.666, 9.372], [3.622, 2.554, 5.928], [1.493, 6.996, 10.148], [4.721, 2.44, 11.658], [6.837, 9.189, 11.77], [6.201, 0.14, 6.254], [4.479, 6.776, 8.92], [0.799, 6.874, 12.919], [0.626, 1.291, 10.225], [4.22, 1.172, 8.573], [3.061, 1.134, 9.657], [7.399, 4.626, 5.317], [4.439, 8.884, 5.379], [8.222, 4.952, 7.764], [5.248, 6.187, 5.282], [5.612, 1.522, 9.318], [1.017, 6.368, 7.758], [5.783, 4.693, 5.7], [9.318, 7.638, 8.386], [0.678, 5.396, 12.319], [0.687, 4.15, 11.298], [2.11, 9.42, 10.457], [1.967, 0.492, 10.669], [0.468, 10.237, 12.471], [8.778, 4.847, 6.217], [5.945, -0.011, 11.344], [7.301, 9.563, 6.756], [8.658, 9.953, 5.978], [2.022, 3.314, 11.781], [2.22, 7.622, 12.464], [10.303, 7.266, 7.142], [7.36, 2.144, 11.316], [10.142, 0.188, 8.073], [4.367, 7.405, 7.447], [8.313, 3.096, 10.409], [7.586, 9.566, 8.359], [0.325, 8.695, 6.488], [10.347, 1.604, 8.84], [0.586, 2.57, 6.213], [9.623, 3.607, 11.267], [6.732, 8.081, 6.354], [9.623, 9.341, 10.316], [4.043, 7.683, 10.227], [8.094, 9.248, 22.503], [4.594, 6.525, 22.702], [1.095, 7.999, 24.088], [6.061, 8.087, 19.95], [2.836, 1.603, 24.511], [9.841, 0.162, 22.981], [4.587, 3.995, 22.505], [9.841, 5.411, 22.988], [8.243, 2.404, 18.755], [4.596, 7.998, 24.092], [2.82, 2.641, 20.62], [9.825, 2.49, 20.693], [6.342, 0.161, 22.989], [3.095, 8.02, 20.299], [6.34, 1.6, 24.517], [7.928, -0.12, 18.786], [9.844, 9.294, 24.455], [1.092, 6.524, 22.7], [6.212, 2.726, 20.234], [6.364, 1.313, 18.728], [1.091, 1.275, 22.696], [8.449, 7.45, 19.465], [8.088, 2.747, 24.092], [1.272, 9.187, 20.388], [2.83, -0.029, 20.869], [5.321, 8.823, 16.313], [8.13, 3.69, 20.371], [4.619, 5.522, 19.031], [1.088, 2.746, 24.089], [6.347, 9.294, 24.465], [8.169, 4.958, 18.71], [9.815, 10.114, 20.716], [2.844, 6.855, 24.511], [4.587, 0.187, 18.873], [0.966, 2.401, 18.792], [4.452, 3.833, 20.29], [9.888, 1.119, 19.067], [2.732, 6.433, 19.14], [9.841, 1.6, 24.513], [2.842, 5.411, 22.986], [8.093, 6.525, 22.701], [2.755, 1.309, 18.68], [1.094, 3.67, 20.4], [8.091, 1.278, 22.699], [-0.559, 6.151, 18.879], [0.808, 7.506, 19.448], [2.846, 9.297, 24.463], [9.845, 6.852, 24.516], [1.216, 5.046, 18.86], [7.902, 9.18, 20.337], [4.599, 9.245, 22.506], [4.592, 1.274, 22.703], [6.505, 5.19, 20.843], [8.095, 7.998, 24.089], [6.341, 5.41, 22.99], [9.831, 5.114, 20.76], [8.247, 1.048, 15.072], [2.841, 0.161, 22.986], [6.332, 4.043, 24.466], [1.098, 9.246, 22.502], [2.807, 5.217, 20.854], [4.588, 2.749, 24.091], [6.346, -0.044, 20.901], [1.129, -0.133, 18.833], [4.583, 9.412, 20.408], [8.083, 3.997, 22.508], [6.346, 6.851, 24.517], [1.089, 3.996, 22.506], [6.57, 6.317, 19.167], [9.834, 4.043, 24.462], [2.837, 4.046, 24.463], [4.075, 2.919, 18.506], [6.548, 6.44, 17.158], [0.697, 6.732, 14.554], [8.281, 9.711, 12.484], [7.406, 9.066, 14.886], [4.085, 7.96, 16.202], [7.116, 6.623, 14.775], [0.476, 5.63, 15.68], [6.14, 6.032, 15.731], [3.484, 7.538, 17.558], [2.756, 1.282, 16.743], [8.157, 3.283, 16.332], [-0.185, 6.39, 16.891], [9.969, 4.599, 15.232], [0.205, 1.627, 14.837], [9.991, 9.752, 15.361], [3.36, 2.411, 13.956], [2.002, 10.542, 14.432], [1.843, 5.086, 16.057], [6.031, 4.515, 15.611], [3.727, 3.429, 16.1], [3.028, 8.477, 15.289], [9.693, 0.742, 15.526], [4.626, 6.529, 15.566], [6.194, 2.006, 16.974]]}, "run_times": ["melt and quench of 2 cells with the learned potential PET-MAD, 64 runs (168 atoms): 2,144 to 7,727 s each on 4 vCPUs (AMD EPYC, Intel Xeon).", "r²SCAN relaxation, 127 runs (168 atoms): 392 to 2,006 s each on 16 vCPUs (AMD EPYC, Intel Xeon).", "HSE06 single point, 4 runs (168 atoms): 931 to 1,715 s each on 16 vCPUs (AMD EPYC, Intel Xeon)."]}